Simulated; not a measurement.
{"formula": "MoS2", "space_group": "P6_3/mmc", "property": "shifts of the vibrations at Γ with pressure", "method": {"name": "harmonic modes at Γ, from force constants by displacements in r²SCAN+rVV10, in cells with 2% less and more volume, with the shape and atoms relaxed", "program": "The DFT code, with our own scripts for the modes and their slopes", "known_error": "In our tests on 14 insulators without moments, half of 62 measured slopes, all under 10 cm⁻¹ per GPa, were met within 0.4, and nine in ten within 1.1."}, "notes": ["A Grüneisen parameter is −d ln ν/d ln V, and a slope is that times the frequency over the bulk modulus, both at zero pressure and 0 K.", "Under 50 cm⁻¹ neither a Grüneisen parameter nor a slope counts as a value, since a small error in the forces can change them much.", "In our tests, two codes' Grüneisen parameters differed by up to 0.15 for lines above 170 cm⁻¹, and mostly by up to 0.4 for those from 90 to 150, and none under 90 was compared. For a line near 90 cm⁻¹ that pressure softens fast, they were −5.9 and −4.4.", "Polar modes are taken at their transverse frequencies."], "caution": "The crystal's structure or ground state is in some doubt; see the notes after the results.", "structure": {"cell": {"a": 3.173, "c": 12.435}, "sites": [["Mo", "2c", "1/3", "2/3", 0.25], ["S", "4f", "1/3", "2/3", 0.6249]], "relaxed_in": "r²SCAN+rVV10", "starting_structure": "a measured one from the Crystallography Open Database"}, "values": {"highest_mode_slope_cm-1_per_GPa": 3.2, "highest_mode_gruneisen_parameter": 0.27, "least_gruneisen_parameter_of_modes_from_50_cm-1": 0.15, "modes": [{"frequency_cm-1": 31, "symmetry": "E2g", "allowed_in": "Raman", "gruneisen_parameter": null, "slope_cm-1_per_GPa": null, "kinetic_energy_and_motion": "Mo 60%, S 40%"}, {"frequency_cm-1": 54, "symmetry": "B1g", "allowed_in": "neither Raman nor infrared", "gruneisen_parameter": 8.3, "slope_cm-1_per_GPa": 11.1, "kinetic_energy_and_motion": "Mo 61%, S 39%"}, {"frequency_cm-1": 284, "symmetry": "E2u", "allowed_in": "neither Raman nor infrared", "gruneisen_parameter": 0.21, "slope_cm-1_per_GPa": 1.4, "kinetic_energy_and_motion": "S 100%"}, {"frequency_cm-1": 287, "symmetry": "E1g", "allowed_in": "Raman", "gruneisen_parameter": 0.31, "slope_cm-1_per_GPa": 2.2, "kinetic_energy_and_motion": "S 100%"}, {"frequency_cm-1": 384, "symmetry": "E2g", "allowed_in": "Raman", "gruneisen_parameter": 0.21, "slope_cm-1_per_GPa": 2.0, "kinetic_energy_and_motion": "S 60%, Mo 40%; stretches Mo–S"}, {"frequency_cm-1": 384, "symmetry": "E1u", "allowed_in": "infrared", "gruneisen_parameter": 0.22, "slope_cm-1_per_GPa": 2.1, "kinetic_energy_and_motion": "S 60%, Mo 40%; stretches Mo–S"}, {"frequency_cm-1": 410, "symmetry": "B2u", "allowed_in": "neither Raman nor infrared", "gruneisen_parameter": 0.15, "slope_cm-1_per_GPa": 1.5, "kinetic_energy_and_motion": "S 100%"}, {"frequency_cm-1": 416, "symmetry": "A1g", "allowed_in": "Raman", "gruneisen_parameter": 0.39, "slope_cm-1_per_GPa": 4.0, "kinetic_energy_and_motion": "S 100%"}, {"frequency_cm-1": 470, "symmetry": "A2u", "allowed_in": "infrared", "gruneisen_parameter": 0.16, "slope_cm-1_per_GPa": 1.9, "kinetic_energy_and_motion": "S 60%, Mo 40%; stretches Mo–S"}, {"frequency_cm-1": 474, "symmetry": "B1g", "allowed_in": "neither Raman nor infrared", "gruneisen_parameter": 0.27, "slope_cm-1_per_GPa": 3.2, "kinetic_energy_and_motion": "S 61%, Mo 39%; stretches Mo–S"}], "bulk_modulus_GPa": 40, "percent_change_of_axes_for_1_percent_of_volume": {"a": 0.11, "c": 0.78}}, "measured": ["Measured: bulk modulus 53.4 GPa.", "Measured: bulk modulus 53.4 GPa (powder, energy-dispersive synchrotron XRD in a diamond anvil cell)."], "ground_state": {"method": "r²SCAN+rVV10", "program": "dft", "energy_above_hull_meV_per_atom": 0, "magnetic_order": "none"}, "notes_on_the_results": {"notes": ["A separate calculation of its harmonic spectrum, by frozen waves, found no imaginary mode at its own wavevectors.", "The remaining notes are on the crystal's structure and ground state.", "At its size, the gap in r²SCAN+rVV10 is typically 20 to 40% too narrow, by our tests, and can be under half the real one."]}, "run_times": {"this_property": ["r²SCAN+rVV10 relaxation in a fixed cell, 7 runs (6 atoms, 432 k-points): from 9 s to 26 s (both of those: 3 steps) on 4 vCPUs (AMD EPYC), summing to 2.0 min.", "r²SCAN+rVV10 finite-difference Γ-point phonons with their ground state, 3 runs (6 atoms, 243 k-points): 25 to 45 s each on 16 vCPUs, summing to 97 s.", "Together these used 34 vCPU-minutes."]}}